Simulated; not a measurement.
{"series": "Loss of SiH3 from MMe(SiH3) as a radical, in the gas", "what_changes": "the central atom, M", "about": "These values are gathered from the members' own records, and the series may have further members that aren't given here. A pair of members is compared in the methods that have both. The methods disagree on it if two put it in opposite orders, each by more than any stated margin, and it's otherwise too close to tell if one is within that margin. Signs are counted likewise. A percentage is null where the mean size is within the margin. Agreement between methods doesn't show that they're right.", "quantities": [{"quantity": "the reaction's enthalpy at 298 K, in kJ/mol", "methods_and_checks": ["Single points, in Gaussian bases, on PBE0-D3(BJ) structures, with shared vibrational and spin–orbit terms. CCSD(T) is in a triple-zeta basis, with MP2's correction to quadruple zeta. A member may never have been made. The check that follows covers only the members that are marked as within it. On 36 measured main-group bond enthalpies (nearly all to H, halogens or alkyls, and none of them to Ga or In), ωB97M-V is off by a mean of 10 kJ/mol (3.1%), and passes the marks that were set beforehand."], "members": [{"member": "ZnMe(SiH3)", "note": "It's within the check.", "ωB97M-V": 294.0, "PBE0-D3(BJ)": 280.0, "r²SCAN-D4": 273.7, "ωB97M(2)": 293.3, "CCSD(T)": 296.2}, {"member": "SeMe(SiH3)", "note": "It's within the check.", "ωB97M-V": 304.4, "PBE0-D3(BJ)": 300.5, "r²SCAN-D4": 292.9, "ωB97M(2)": 311.2, "CCSD(T)": 306.1}, {"member": "TeMe(SiH3)", "note": "It's within the check. TeMe has a degenerate ground state, whose spin–orbit lowering (about 22 kJ/mol to first order) is treated only roughly, and may be missed in part or wholly. Every method shares that error.", "ωB97M-V": 252.8, "PBE0-D3(BJ)": 252.4, "r²SCAN-D4": 241.7, "ωB97M(2)": 259.7, "CCSD(T)": 254.3}], "agreement": {"margin": 4.0, "all methods": {"on_each_member's_sign": {"agree": 3, "disagree": 0}, "on_each_pair's_order": {"agree": 3, "disagree": 0}}, "PBE0-D3(BJ) against ωB97M-V": {"on_each_member's_sign": {"agree": 3, "disagree": 0}, "on_each_pair's_order": {"agree": 3, "disagree": 0}, "mean_difference": -6.1, "mean_absolute_difference_as_percent_of_the_mean_size": 2.1, "mean_absolute_difference_in_changes_between_members_as_percent_of_their_mean_size": 26.4}, "r²SCAN-D4 against ωB97M-V": {"on_each_member's_sign": {"agree": 3, "disagree": 0}, "on_each_pair's_order": {"agree": 3, "disagree": 0}, "mean_difference": -14.3, "mean_absolute_difference_as_percent_of_the_mean_size": 5.0, "mean_absolute_difference_in_changes_between_members_as_percent_of_their_mean_size": 17.8}, "ωB97M(2) against ωB97M-V": {"on_each_member's_sign": {"agree": 3, "disagree": 0}, "on_each_pair's_order": {"agree": 3, "disagree": 0}, "mean_difference": 4.33, "mean_absolute_difference_as_percent_of_the_mean_size": 1.7, "mean_absolute_difference_in_changes_between_members_as_percent_of_their_mean_size": 14.7}, "CCSD(T) against ωB97M-V": {"on_each_member's_sign": {"agree": 3, "disagree": 0}, "on_each_pair's_order": {"agree": 3, "disagree": 0}, "mean_difference": 1.8, "mean_absolute_difference_as_percent_of_the_mean_size": 0.6, "mean_absolute_difference_in_changes_between_members_as_percent_of_their_mean_size": 1.4}}}, {"quantity": "the length of the bond that breaks, in Å", "methods_and_checks": ["Relaxed in PBE0-D3(BJ), in the DFT code. On 33 measured gas-phase bond lengths, PBE0-D3(BJ) is off by a mean of 0.009 Å (0.5%), and passes the marks that were set beforehand."], "members": [{"member": "ZnMe(SiH3)", "PBE0-D3(BJ)": 2.356}, {"member": "SeMe(SiH3)", "PBE0-D3(BJ)": 2.265}, {"member": "TeMe(SiH3)", "PBE0-D3(BJ)": 2.484}]}]}